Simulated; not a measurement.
{"formula": "La21Fe8C12Sb7", "space_group": "Fm-3m", "property": "electric field gradients and quadrupole couplings", "method": {"name": "r²SCAN", "program": "dft", "known_error": "In our tests on 74 crystals, none a known magnet or with a U, 83 quadrupole couplings lay typically 10% from the measured ones, but small ones can be far off, and in four salts with nearly degenerate d orbitals Fe's Mössbauer splittings were mostly 1.6 to 3 times too large."}, "notes": ["The gradients are for atoms at rest. Vzz is the tensor's principal value of largest size. A coupling is the size of eQVzz/h, for the isotope's tabulated quadrupole moment Q (Stone, IAEA, INDC(NDS)-0833, 2021). A site's number counts its element's sites in the structure's order.", "Spin–orbit coupling is left out, which can move the gradients at and beside Sb. In our tests it moved some heavy elements' by next to nothing, and Bi's in Bi₂Se₃ by over half.", "The remaining notes are on the crystal's structure and ground state.", "r²SCAN puts the magnetic metals Cr, Fe and Co too low in energy beside many of their compounds, so one that has been made can seem unstable, most of all where that element is among its competing phases.", "r²SCAN can give a metal moments that are too large, or that the real one lacks, and can choose the wrong order."], "caution": "Some of these results are doubtful; see the notes after them.", "values": {"sites": {"La1": {"Vzz_1e21_V_per_m2": null}, "La2": {"Vzz_1e21_V_per_m2": -6.42, "asymmetry": 0.06, "isotope": "139La", "quadrupole_coupling_size_MHz": 32.0, "highest_NQR_line_MHz": 6.85}, "La3": {"Vzz_1e21_V_per_m2": -5.0, "asymmetry": 0.19, "isotope": "139La", "quadrupole_coupling_size_MHz": 24.9, "highest_NQR_line_MHz": 5.32}, "Fe": {"Vzz_1e21_V_per_m2": 4.3, "asymmetry": 0.26}, "C": {"Vzz_1e21_V_per_m2": 1.25, "asymmetry": 0.63}, "Sb1": {"Vzz_1e21_V_per_m2": 0.98, "asymmetry": 0.0, "Vzz_axis": "along ⟨100⟩ (towards a neighbouring Sb)", "isotope": "121Sb", "quadrupole_coupling_size_MHz": 12.8, "highest_NQR_line_MHz": 3.85}, "Sb2": {"Vzz_1e21_V_per_m2": 15.3, "asymmetry": 0.04, "Vzz_axis": "along ⟨100⟩", "isotope": "121Sb", "quadrupole_coupling_size_MHz": 201, "highest_NQR_line_MHz": 60.4}}}, "structure": {"cell": {"a": 16.534}, "sites": [["La", "4a", 0, 0, 0], ["La", "32f", 0.367, 0.367, 0.367], ["La", "48h", 0, 0.1722, 0.1722], ["Fe", "32f", 0.1953, 0.1953, 0.1953], ["C", "48g", 0.1096, 0.25, 0.25], ["Sb", "4b", 0.5, 0.5, 0.5], ["Sb", "24e", 0.2724, 0, 0]], "relaxed_in": "r²SCAN", "starting_structure": "a measured one from the Crystallography Open Database"}, "ground_state": {"method": "r²SCAN", "program": "dft", "energy_above_hull_meV_per_atom": 30, "magnetic_order": "antiferromagnetic"}, "notes_on_the_results": {"notes": ["In 10²¹ V/m², Vzz comes out as +0.15 (asymmetry 0.00) at La1. That isn't given as a value, since it changes much with the k-points.", "At Sb1, a coarser mesh of k-points changes the gradient by 9%.", "By Löwdin's projections, Sb1's p orbital along the axis of Vzz holds 1.22 electrons, and the two across it 1.23 each on average; Sb2's p orbital along the axis of Vzz holds 1.22 electrons, and the two across it 1.32 each on average. These counts move charge from anions to cations, so they compare only between sites with like neighbours, and to about 0.03 electron. In our tests an imbalance of under 0.2 electron followed the gradient poorly.", "The structure's symmetry would allow no gradient at Sb1, but the magnetic order, or a distortion too slight to be shown, breaks that symmetry.", "At La2, La3, Fe and C, a coarser mesh of k-points may change the gradient by up to a quarter, or by 0.04 × 10²¹ V/m² where it is small.", "The gradients are those of the magnetic state, whose order, uneven filling of the orbitals or slight distortion can give a site a gradient or an asymmetry that the structure's symmetry forbids. Where it makes a site's atoms differ, the largest is given. Vzz runs from −1.07 to +1.25 at C. An NQR line leaves out the hyperfine field of that order, which would split it.", "The remaining notes are on the crystal's structure and ground state.", "In its magnetic order, a distortion shifts atoms by up to 0.02 Å, which is averaged out in the structure that is given."]}, "run_times": {"this_property": ["r²SCAN single point with electric field gradients (96 atoms, 64 k-points, spin-polarised): 29 min on 32 vCPUs (AMD EPYC).", "r²SCAN single point with electric field gradients (96 atoms, 36 k-points, spin-polarised): 50 min on 16 vCPUs (AMD EPYC).", "r²SCAN single point (96 atoms, 54 k-points, spin-polarised): 33 min on 32 vCPUs (AMD EPYC).", "Together these used 46 vCPU-hours."]}}